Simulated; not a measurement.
{"material": "amorphous SiO₂/largely crystalline HfO₂ with an oxide layer of 75% Nb and 25% Al", "family": "dipole layers between amorphous silica and largely crystalline hafnia", "design": {"dopant": "Nb", "codopant": "Al", "share": 25}, "added_cations_1e14_per_cm2": {"Al": 1.81, "Nb": 5.44}, "method": "Learned potentials made this structure. NEP89 quenched the two films, and PET-MAD relaxed them, and then, with every mass set to 25 u, melted the middle of the stack at 5000 K, held it at 3200 K for 4.5 ps, cooled it to 1400 K in 9 ps and then to 100 K, and relaxed it. r²SCAN at 500 eV (PAW, Γ point, dipole correction) then relaxed it for up to 12 steps, towards 0.12 eV/Å. Atoms tagged 0 stayed where the potentials put them, and those tagged 2 moved as one body. The undoped stacks' and crystalline oxides' values were calculated beforehand in the DFT code, with the same PAW files. A threshold shift is the vacuum step of a blank, which is the same stack with a layer of HfO₂, less this stack's.", "check_against_measurements": "This method missed its check: for six elements, differences between mean shifts were 0.32 V off, where 0.25 was allowed and predicting no change gives 0.44. That supports a large change's direction, and not its size. The other quantities are unchecked. Measured with Al alone, in other stacks: +40 mV for each 10¹⁴/cm² (Suarez-Segovia et al., IEEE Electron Device Letters), and +0.12 V for 0.56 nm of its oxide (Zheng et al., IEEE Transactions on Electron Devices, 2022). No measured shift was compared for Nb.", "limits": "There is no silicon channel, gate metal or fixed charge, and the layer was put at the interface by hand. The potentials have no explicit long-range electrostatics. PET-MAD's energies favour large dipoles more than r²SCAN's do, so it probably exaggerates differences between layers. The slab's free faces can set its gap. The melt's height is fixed by an assumed volume for each oxide, which the added thickness mostly repeats.", "note": "This is one small glass. Its step scatters from glass to glass by 0.6 to 1.2 V, depending on the layer, so only the mean of many is a prediction. A state's shares are as the DFT code divides it among the atoms, and another division would give other shares.", "zero_of_the_shifts": "The blank only adds HfO₂ to HfO₂, which should shift nothing, yet its vacuum step lies 0.26 ± 0.05 V from that of the stack with no layer, for an unknown cause. So the zero of these shifts is unsure by about that much, and those from the blank were mostly more negative than the measured ones. This layer's mean shift is negative from the blank and positive from the stack with no layer, so the calculation doesn't show which way it moves a threshold.", "threshold_shift_of_all_cells_V": {"mean": -0.023, "standard_error": 0.067, "cells": 127, "mean_from_the_stack_with_no_layer": 0.238}, "r2SCAN": {"vacuum_step_hafnia_less_silica_eV": -0.988, "slab_gap_eV": 2.413, "highest_filled_state_shares": {"Si": 0.0, "O": 0.94, "Hf": 0.06, "Nb": 0.0, "Al": 0.0}, "lowest_empty_state_shares": {"Si": 0.0, "O": 0.3, "Hf": 0.03, "Nb": 0.66, "Al": 0.0}, "threshold_shift_V": -0.492, "largest_force_left_eV_per_angstrom": 0.092, "dopants": {"Al": {"effective_coordination_number": 4.4, "oxygen_bond_angstrom": 1.783, "share_of_its_oxygens_on_Si": 0.11, "share_of_its_oxygens_on_Hf": 0.78}, "Nb": {"effective_coordination_number": 4.12, "oxygen_bond_angstrom": 1.881, "share_of_its_oxygens_on_Si": 0.2, "share_of_its_oxygens_on_Hf": 0.68}}, "Si_O_Si_bridges": 45, "oxygens_on_one_Si": 6, "O_O_bonds": 0}, "structure_from_the_learned_potentials": {"cell_angstrom": [10.5, 10.5, 30.0], "elements": "Si O Si O O O O O O Si O O Si O O O Si O O O Si O O O Si O O O O O Si O Si Si Si Si Si Si O O O O O Si Si O O O Si O O Si O Si Si O O Si O Si O O O O Si O O O O O Si O O Hf O O O O O O O O Hf Hf O Hf O O Hf O O O O O O O O O Hf Hf Hf Hf Hf Hf Hf O Hf O O O O O Hf Hf Hf Hf O O O Hf O O O Hf O O O Hf O O O O O Hf Hf O O O O Hf O Hf O O O O Nb Nb Al O O O O O O O O O Nb Al O O Nb O Nb O Nb O O O", "tags": "00101001100001000111111100000101000011100011011011010110011001000110111021122122111211212121211222121211122111121121221122221122221212211212122111111111111111111111111111", "positions_angstrom": [[4.132, 8.754, 6.177], [2.688, 8.373, 5.475], [0.45, 9.817, 11.505], [7.721, 10.191, 6.538], [0.135, 8.284, 11.147], [3.812, 10.216, 6.785], [1.936, 1.716, 6.296], [5.035, 4.535, 10.896], [1.048, 9.826, 13.048], [5.612, 3.394, 6.889], [0.353, 2.418, 8.385], [10.269, 0.332, 6.891], [8.254, 7.881, 8.712], [9.433, 2.832, 10.556], [8.756, 3.938, 8.148], [3.432, 5.638, 8.595], [9.342, 2.672, 8.979], [2.653, 2.232, 11.056], [1.071, 6.382, 12.839], [6.557, 2.434, 10.766], [4.156, 9.01, 11.102], [7.41, 4.816, 9.988], [8.28, 2.115, 12.764], [1.407, 6.239, 10.188], [0.407, 1.832, 6.847], [3.043, 1.366, 8.565], [9.001, 9.326, 8.695], [4.945, 4.82, 6.466], [0.233, 7.231, 5.797], [1.536, 10.438, 10.441], [9.237, 6.753, 6.235], [3.436, 7.896, 10.159], [8.638, 3.799, 6.521], [2.546, 6.866, 9.22], [3.883, 5.871, 7.04], [1.753, 7.31, 6.322], [0.41, 6.702, 11.384], [6.706, 2.204, 12.369], [4.095, 10.484, 10.432], [9.83, 2.774, 6.02], [2.514, 5.866, 6.145], [5.71, 3.415, 8.493], [0.451, 2.14, 12.587], [2.047, 2.388, 12.568], [7.04, 8.724, 6.319], [6.072, 0.771, 12.735], [2.789, 1.225, 13.438], [8.46, 1.379, 8.501], [6.155, 3.794, 9.971], [9.658, 0.289, 11.376], [4.424, 7.41, 7.065], [7.956, 5.975, 10.971], [5.634, 8.903, 5.515], [5.57, 4.932, 12.382], [9.571, 1.845, 11.836], [9.16, 6.843, 7.858], [8.917, 5.226, 5.807], [2.808, 0.913, 10.093], [7.86, 7.383, 10.175], [3.354, 1.25, 6.996], [6.888, 8.104, 7.841], [9.529, 5.85, 11.308], [7.098, 3.296, 6.224], [4.581, 2.198, 6.485], [8.854, 0.055, 7.651], [2.199, 3.783, 13.367], [3.502, 9.191, 12.617], [1.863, 7.658, 7.942], [6.951, 5.85, 12.257], [4.482, 5.78, 13.176], [2.559, 10.124, 13.559], [8.114, 7.74, 5.572], [9.188, 1.47, 24.47], [6.736, 8.705, 19.158], [8.317, 5.03, 20.765], [6.379, 1.467, 24.521], [9.188, 4.972, 24.468], [1.347, 8.344, 17.107], [1.449, 3.218, 22.709], [3.944, 8.468, 24.472], [3.983, 9.654, 17.538], [2.904, 6.188, 18.647], [9.761, 6.688, 17.158], [10.483, 10.216, 24.097], [4.182, 2.5, 15.909], [1.417, 1.932, 19.356], [3.939, 1.474, 24.466], [2.586, 5.187, 20.888], [7.816, 1.469, 22.998], [8.047, 1.413, 20.845], [3.98, 6.718, 22.512], [6.482, 8.891, 17.157], [9.194, 8.47, 24.471], [5.76, 8.164, 14.214], [2.292, 3.631, 18.298], [3.936, 4.972, 24.472], [6.378, 4.968, 24.522], [3.974, 3.225, 22.512], [5.085, 9.299, 15.811], [5.233, 6.719, 24.097], [6.816, 5.219, 19.235], [2.567, 4.97, 22.996], [9.174, 3.038, 20.299], [9.474, 6.961, 20.411], [4.082, 6.437, 20.44], [6.699, 3.219, 22.708], [10.486, 6.719, 24.093], [9.756, 4.516, 13.815], [8.372, 9.986, 18.504], [9.183, 0.958, 16.179], [10.466, 8.622, 20.327], [9.225, 3.218, 22.514], [2.591, 6.673, 16.799], [9.102, 3.019, 16.904], [7.816, 4.969, 22.997], [3.66, 10.172, 20.431], [9.228, 10.217, 22.513], [1.129, 4.969, 24.519], [5.971, 3.478, 13.116], [9.329, 10.28, 20.42], [1.128, 1.468, 24.525], [6.385, 8.47, 24.523], [6.702, 10.218, 22.705], [5.228, 3.219, 24.095], [8.248, 6.92, 18.716], [3.0, 9.835, 15.131], [6.704, 6.72, 22.711], [5.236, 10.217, 24.096], [1.452, 10.219, 22.709], [3.978, 10.216, 22.514], [7.945, 8.479, 20.834], [9.228, 6.72, 22.511], [0.104, 1.251, 20.685], [2.571, 8.47, 22.998], [2.565, 1.469, 22.998], [5.494, 10.035, 19.841], [2.845, 1.49, 20.77], [1.455, 6.721, 22.703], [7.22, 2.753, 16.135], [10.479, 3.218, 24.098], [9.134, 8.412, 16.19], [7.82, 8.469, 22.999], [1.135, 8.467, 24.52], [5.623, 7.073, 19.166], [5.581, 4.362, 17.81], [6.092, 5.355, 15.29], [2.224, 9.988, 17.231], [8.201, 9.963, 16.496], [1.624, 5.009, 19.434], [5.717, 8.705, 11.44], [4.176, 7.399, 15.872], [3.109, 4.906, 15.951], [8.036, 3.596, 18.669], [6.754, 10.288, 15.136], [9.02, 5.028, 16.646], [1.852, 1.355, 17.089], [1.963, 10.311, 19.072], [0.828, 6.194, 15.831], [6.632, 9.438, 12.976], [5.092, 6.569, 14.569], [8.29, 9.048, 12.888], [0.578, 3.735, 20.119], [0.846, 4.993, 14.166], [10.051, 2.148, 18.418], [5.695, 3.744, 16.107], [3.109, 8.33, 20.827], [2.449, 3.192, 16.462], [0.711, 3.412, 15.811], [0.245, 6.125, 18.919], [5.491, 5.02, 20.607]]}, "structure_after_r2SCAN": {"cell_angstrom": [10.5, 10.5, 30.0], "elements": "Si O Si O O O O O O Si O O Si O O O Si O O O Si O O O Si O O O O O Si O Si Si Si Si Si Si O O O O O Si Si O O O Si O O Si O Si Si O O Si O Si O O O O Si O O O O O Si O O Hf O O O O O O O O Hf Hf O Hf O O Hf O O O O O O O O O Hf Hf Hf Hf Hf Hf Hf O Hf O O O O O Hf Hf Hf Hf O O O Hf O O O Hf O O O Hf O O O O O Hf Hf O O O O Hf O Hf O O O O Nb Nb Al O O O O O O O O O Nb Al O O Nb O Nb O Nb O O O", "tags": "00101001100001000111111100000101000011100011011011010110011001000110111021122122111211212121211222121211122111121121221122221122221212211212122111111111111111111111111111", "positions_angstrom": [[4.132, 8.754, 6.177], [2.688, 8.373, 5.475], [0.421, 9.792, 11.478], [7.721, 10.191, 6.538], [0.117, 8.258, 11.121], [3.812, 10.216, 6.785], [1.936, 1.716, 6.296], [5.025, 4.498, 10.893], [1.015, 9.791, 13.02], [5.612, 3.394, 6.889], [0.353, 2.418, 8.385], [10.269, 0.332, 6.891], [8.254, 7.881, 8.712], [9.428, 2.819, 10.558], [8.756, 3.938, 8.148], [3.432, 5.638, 8.595], [9.342, 2.672, 8.979], [2.641, 2.218, 11.034], [1.04, 6.348, 12.822], [6.557, 2.411, 10.759], [4.161, 8.995, 11.089], [7.398, 4.805, 9.976], [8.267, 2.07, 12.754], [1.406, 6.225, 10.177], [0.407, 1.832, 6.847], [3.043, 1.366, 8.565], [9.001, 9.326, 8.695], [4.945, 4.82, 6.466], [0.233, 7.231, 5.797], [1.516, 10.425, 10.429], [9.237, 6.753, 6.235], [3.44, 7.887, 10.147], [8.638, 3.799, 6.521], [2.546, 6.866, 9.22], [3.883, 5.871, 7.04], [1.753, 7.31, 6.322], [0.395, 6.677, 11.362], [6.692, 2.159, 12.361], [4.082, 10.468, 10.421], [9.83, 2.774, 6.02], [2.514, 5.866, 6.145], [5.71, 3.415, 8.493], [0.438, 2.07, 12.565], [2.03, 2.341, 12.54], [7.04, 8.724, 6.319], [6.049, 0.734, 12.728], [2.775, 1.172, 13.398], [8.46, 1.379, 8.501], [6.152, 3.776, 9.972], [9.62, 0.251, 11.344], [4.424, 7.41, 7.065], [7.938, 5.963, 10.96], [5.634, 8.903, 5.515], [5.56, 4.892, 12.378], [9.55, 1.804, 11.817], [9.16, 6.843, 7.858], [8.917, 5.226, 5.807], [2.795, 0.894, 10.081], [7.849, 7.376, 10.17], [3.354, 1.25, 6.996], [6.888, 8.104, 7.841], [9.514, 5.833, 11.276], [7.098, 3.296, 6.224], [4.581, 2.198, 6.485], [8.854, 0.055, 7.651], [2.172, 3.733, 13.336], [3.482, 9.15, 12.589], [1.863, 7.658, 7.942], [6.934, 5.819, 12.246], [4.452, 5.706, 13.173], [2.529, 10.075, 13.524], [8.114, 7.74, 5.572], [9.141, 1.233, 24.392], [6.684, 8.48, 19.091], [8.247, 4.807, 20.685], [6.332, 1.231, 24.442], [9.142, 4.736, 24.39], [1.324, 8.232, 17.033], [1.402, 2.982, 22.631], [3.897, 8.232, 24.393], [3.952, 9.592, 17.498], [2.834, 6.033, 18.585], [9.651, 6.476, 17.087], [10.436, 9.98, 24.019], [4.114, 2.384, 15.812], [1.376, 1.778, 19.306], [3.892, 1.238, 24.388], [2.536, 4.968, 20.801], [7.77, 1.233, 22.919], [8.001, 1.173, 20.756], [3.933, 6.481, 22.434], [6.42, 8.727, 17.093], [9.148, 8.234, 24.393], [5.722, 8.066, 14.185], [2.213, 3.48, 18.222], [3.889, 4.736, 24.394], [6.331, 4.731, 24.444], [3.927, 2.989, 22.433], [5.02, 9.196, 15.773], [5.186, 6.482, 24.019], [6.738, 4.999, 19.16], [2.521, 4.734, 22.917], [9.111, 2.812, 20.222], [9.408, 6.732, 20.341], [4.02, 6.225, 20.365], [6.652, 2.983, 22.63], [10.439, 6.482, 24.015], [9.707, 4.466, 13.693], [8.336, 9.749, 18.444], [9.116, 0.751, 16.15], [10.412, 8.382, 20.264], [9.178, 2.981, 22.436], [2.517, 6.551, 16.753], [9.019, 2.823, 16.847], [7.769, 4.733, 22.919], [3.603, 9.957, 20.352], [9.181, 9.981, 22.435], [1.083, 4.733, 24.44], [5.962, 3.436, 13.113], [9.307, 10.06, 20.36], [1.082, 1.232, 24.446], [6.338, 8.234, 24.445], [6.656, 9.982, 22.627], [5.182, 2.983, 24.017], [8.173, 6.698, 18.64], [2.955, 9.761, 15.086], [6.657, 6.484, 22.632], [5.189, 9.981, 24.017], [1.405, 9.983, 22.631], [3.932, 9.979, 22.436], [7.895, 8.24, 20.76], [9.182, 6.484, 22.433], [0.053, 1.058, 20.604], [2.524, 8.234, 22.919], [2.518, 1.233, 22.92], [5.446, 9.783, 19.801], [2.792, 1.274, 20.708], [1.408, 6.484, 22.625], [7.153, 2.594, 16.011], [10.432, 2.981, 24.019], [9.062, 8.201, 16.104], [7.774, 8.233, 22.92], [1.089, 8.231, 24.442], [5.565, 6.851, 19.085], [5.52, 4.114, 17.741], [6.037, 5.273, 15.304], [2.18, 9.88, 17.163], [8.147, 9.75, 16.454], [1.562, 4.828, 19.35], [5.715, 8.682, 11.426], [4.096, 7.3, 15.838], [3.028, 4.779, 15.926], [7.968, 3.371, 18.582], [6.677, 10.177, 15.1], [8.952, 4.817, 16.554], [1.785, 1.237, 17.028], [1.898, 10.148, 19.001], [0.753, 6.06, 15.783], [6.607, 9.39, 12.993], [5.058, 6.487, 14.568], [8.263, 9.002, 12.912], [0.505, 3.565, 20.061], [0.782, 4.924, 14.104], [10.002, 1.96, 18.354], [5.636, 3.602, 16.008], [3.062, 8.116, 20.75], [2.375, 3.048, 16.374], [0.647, 3.278, 15.7], [0.179, 5.924, 18.815], [5.422, 4.793, 20.523]]}, "run_times": ["melt and quench of 2 cells with the learned potential PET-MAD, 64 runs (170 atoms): 2,141 to 6,332 s each on 4 vCPUs (AMD EPYC, Intel Xeon).", "r²SCAN relaxation, 128 runs (170 atoms): 119 to 1,205 s each on 16 vCPUs (AMD EPYC, Intel Xeon).", "HSE06 single point, 4 runs (170 atoms): 407 to 812 s each on 16 vCPUs (AMD EPYC)."]}